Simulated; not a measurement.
{"formula": "Tl2Fe2Cl7", "space_group": "Cm", "property": "effective masses", "method": {"name": "r²SCAN+U+rVV10 without spin–orbit coupling or phonons, as the bare bands' conductivity masses, averaged over each edge's carriers at 300 K", "program": "The DFT code and BoltzTraP2 26.3.1"}, "notes": ["A carrier's mass is the harmonic mean over directions.", "The distance to the next band is the least at one k-point, among the states within 0.1 eV of the edge.", "Spin–orbit coupling on its heavy atoms can change the masses markedly.", "The moments are held in their order, which a real crystal may have lost at 300 K. Another order, even of nearly the same energy, can halve or double a heavy mass.", "Values are capped at 50 mₑ. A heavier mass is only rough, and the interpolation's noise can make it far too light.", "These masses can depend strongly on the U, and with the same U two codes differed by a quarter in one of our tests. Real carriers in such a crystal may hop as small polarons, which are left out.", "The remaining notes are on the crystal's structure and ground state.", "In our tests on five chlorides and bromides, the gap in r²SCAN with a U was up to 1.5 eV too narrow.", "r²SCAN+U+rVV10 can choose the wrong magnetic order, or give one to a crystal that really has none.", "With a U, an order of the d orbitals can distort a crystal far more than it really does."], "caution": "Some of these results are doubtful; see the notes after them.", "structure": {"cell": {"a": 9.98, "b": 10.387, "c": 6.588, "beta": 105.95}, "sites": [["Tl", "4b", 0, 0.2425, 0], ["Fe", "2a", 0.249, 0, 0.4483], ["Fe", "2a", 0.6655, 0, 0.533], ["Cl", "2a", 0.0193, 0, 0.3594], ["Cl", "2a", 0.3362, 0, 0.7955], ["Cl", "2a", 0.6471, 0, 0.1875], ["Cl", "4b", 0.1846, 0.3146, 0.7087], ["Cl", "4b", 0.3199, 0.1721, 0.3081]], "relaxed_in": "r²SCAN+U+rVV10 (U = 2.5 eV on Fe)", "starting_structure": "a calculated one from the Open Quantum Materials Database"}, "values": {"electron_mass_mₑ": "over 50", "electron_masses_by_direction_mₑ": {"along b": 45, "along a": "over 50", "normal to the ab plane": "over 50"}, "electron_density_of_states_mass_mₑ": 22, "effective_density_of_conduction_states_at_300_K_per_cm3": 2.6e+21, "distance_to_the_next_conduction_band_of_its_spin_eV": 0.0, "hole_mass_mₑ": "over 50", "hole_masses_by_direction_mₑ": {"along b": "over 50", "along a": "over 50", "normal to the ab plane": "over 50"}, "hole_density_of_states_mass_mₑ": 21, "effective_density_of_valence_states_at_300_K_per_cm3": 2.5e+21, "distance_to_the_next_valence_band_of_its_spin_eV": 0.39}, "ground_state": {"method": "r²SCAN+U+rVV10", "program": "dft", "energy_above_hull_meV_per_atom": 86, "magnetic_order": "antiferromagnetic"}, "notes_on_the_results": {"notes": ["Electrons: 45.4 mₑ along b, 85 along a and 3300 normal to the ab plane, with a harmonic mean of 88. Their density-of-states mass, with all bands and valleys, is 22.0 mₑ. At the edge's own wavevector, the next band of its spin lies 0.03 eV higher. Among the states within 0.1 eV of the edge, that vertical distance falls to zero.", "Holes: 270 mₑ along b, 480 along a and 7800 normal to the ab plane, with a harmonic mean of 510. Their density-of-states mass, with all bands and valleys, is 21.4 mₑ. At the edge's own wavevector, the next band of its spin lies 0.53 eV lower. Among the states within 0.1 eV of the edge, that vertical distance falls to about 0.39 eV.", "The magnetic cell is twice as large as the crystal's primitive cell. That folds the bands, so the next band can be the same one, brought from another wavevector.", "The remaining notes are on the crystal's structure and ground state.", "The crystal's relaxation moved far from the starting structure.", "The crystal's relaxation began in space group C2/m with 11 atoms in the primitive cell, and didn't keep that symmetry."], "on_the_method": {"known_error": "We have no test on magnets or on bands as narrow as its electrons' and holes', whose masses depend strongly on the functional and the U, and whose real carriers often hop as small polarons."}}, "run_times": {"this_property": ["r²SCAN+U+rVV10 single point with band energies, 5 runs (22 atoms, 72 k-points, spin-polarised): from 61 s (bands at 1 k-point) to 9.2 min (bands at 320 k-points) on 16 vCPUs (Intel Xeon), summing to 28 min.", "BoltzTraP2, band interpolation and Boltzmann transport (22 atoms, 16 bands, 46 irreducible k-points): 4 s on 4 vCPUs (AMD EPYC).", "Together these used 7.5 vCPU-hours."]}}